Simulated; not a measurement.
{"formula": "Ba2CaO3", "space_group": "P-3m1", "property": "relaxed structure and formation energy", "method": {"name": "r²SCAN", "program": "dft", "known_error": "On oxides and halides in our tests, it missed measured formation enthalpies by 0.07 eV per atom and volumes by 1% on average. Its competing phases and elements may have used any of our builds. Put on one zero, their energies agreed within 0.13 meV per atom in nine of ten, but about one magnetic run in fifty ended in another state."}, "notes": ["A learned potential took the relaxation's first steps, and DFT finished it. No distortion of lower symmetry was looked for, except any that an order of spins or orbitals brings, so the crystal may be unstable against one.", "The hull is built from a list of measured and predicted phases of these elements, in the same method. Most of those were relaxed by a learned potential and then loosely by DFT, which in a few left the potential's cell as it was.", "A label such as O1 counts that element's sites, in the structure's order.", "The formation energy is relative to bcc Ba, fcc Ca and O₂ molecules.", "Our list of phases has no other structure of this formula, so none was compared.", "The gap in r²SCAN is typically 20 to 30% too narrow, by our tests."], "values": {"formation_energy_eV_per_atom": -2.824, "energy_above_hull_meV_per_atom": 89, "cohesive_energy_eV_per_atom": 5.27, "band_gap_eV": 2.71, "gap_is_direct": false, "least_direct_gap_eV": 2.83, "density_g_per_cm3": 5.39, "volume_Å3_per_atom": 18.62, "magnetic_order": "none", "dimensions_of_bonding": 3, "is_polar": false, "nearest_neighbours_Å": {"Ca–O": 2.52, "Ba–O": 2.72}, "neighbours": {"Ba": "6 O at 2.72 Å [BaO₆ octahedron, angles 86 to 93°]", "Ca": "6 O at 2.52 Å [CaO₆ octahedron, angles 85 to 95°]", "O1": "6 Ba at 2.72 Å", "O2": "3 Ca at 2.52 Å and 3 Ba at 2.72 Å"}, "shortest_distances_of_other_pairs_Å": {"Ba–Ca": 3.67, "Ba–Ba": 3.73, "Ca–Ca": 3.73}, "lowest_mixture_of_other_formulas": [{"formula": "BaO", "space_group": "Fm-3m", "share_of_atoms": 0.667, "formation_energy_eV_per_atom": -2.759, "structure_is_from": "the Materials Project"}, {"formula": "CaO", "space_group": "Fm-3m", "share_of_atoms": 0.333, "formation_energy_eV_per_atom": -3.219, "structure_is_from": "the Materials Project"}], "energy_above_that_mixture_meV_per_atom": 89}, "structure": {"cell": {"a": 3.728, "c": 9.281}, "sites": [["Ba", "2d", "1/3", "2/3", 0.3205], ["Ca", "1a", 0, 0, 0], ["O", "1b", 0, 0, 0.5], ["O", "2d", "1/3", "2/3", 0.8585]], "relaxed_in": "r²SCAN", "before_relaxation": {"source": "a calculated one from the Open Quantum Materials Database", "space_group": "P-3m1", "cell": {"a": 3.726, "c": 9.239}, "sites": [["Ba", "2d", "1/3", "2/3", 0.3195], ["Ca", "1a", 0, 0, 0], ["O", "1b", 0, 0, 0.5], ["O", "2d", "1/3", "2/3", 0.8608]]}}, "notes_on_the_results": {"notes": ["Through its 6 O, Ba shares edges with 9 Ba and 3 Ca, and corners with 3 Ba (Ba–O–Ba 180°) and 3 Ca. Through its 6 O, Ca shares edges with 6 Ba and 6 Ca, and corners with 6 Ba.", "No moments survive from a start with parallel spins.", "The band gap is indirect, from L to M. The least direct gap lies at M."]}, "run_times": {"relaxation_and_ground_state": ["The learned potential PET-MAD, first guess at the structure, which DFT may not use (6 atoms): 13 s on 4 vCPUs (AMD EPYC).", "r²SCAN single point, 2 runs (6 atoms): 5 s (72 k-points, spin-polarised) and 8 s (400 k-points) on 4 vCPUs.", "r²SCAN relaxation (6 atoms, 72 k-points, 4 steps): 4 s on 4 vCPUs (Intel Xeon Platinum 8559C).", "r²SCAN single point with band energies, 3 runs (6 atoms, 72 k-points): from 4 s (bands at 59 k-points) to 6 s (bands at 99 k-points) on 4 vCPUs (AMD EPYC), summing to 14 s.", "Together these used 2.9 vCPU-minutes."]}}